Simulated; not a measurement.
{"formula": "Ba3Sc2F12", "space_group": "P4/mbm", "property": "band gap", "method": {"name": "HSE06, without phonons or spin–orbit coupling, but for the values that name the coupling", "program": "dft"}, "structure": {"cell": {"a": 9.49, "c": 5.575}, "sites": [["Ba", "2a", 0, 0, 0], ["Ba", "4h", 0.1792, 0.6792, 0.5], ["Sc", "4g", 0.3681, 0.8681, 0], ["F", "4f", 0, 0.5, 0.2177], ["F", "4g", 0.2124, 0.7124, 0], ["F", "16l", 0.0567, 0.2298, 0.2527]], "relaxed_in": "r²SCAN", "starting_structure": "a calculated one from the Materials Cloud three-dimensional crystals database, as copied in the data set Massive Atomic Diversity"}, "values": {"band_gap_eV": 8.61, "gap_type": "direct", "valence_top_at": "Γ", "conduction_bottom_at": "Γ", "least_direct_gap_eV": 8.61, "band_gap_with_spin_orbit_eV": 8.6}, "ground_state": {"method": "r²SCAN", "program": "dft", "energy_above_hull_meV_per_atom": 0, "band_gap_eV": 6.85, "magnetic_order": "none"}, "notes_on_the_results": {"notes": ["The gap with spin–orbit coupling is HSE06's, less the 0.01 eV that the coupling takes from the gap in r²SCAN on this structure."], "on_the_method": {"known_error": "In our tests on 19 halides to which it gave over 6 eV, HSE06 was 2 eV narrower than the measured gap on average."}}, "run_times": {"this_property": ["HSE06 single point (34 atoms, 12 k-points): 19 s on 16 vCPUs (AMD EPYC).", "r²SCAN+SOC single point with band energies (34 atoms, 16 k-points, with a search for the band edges over many further k-points): 32 s on 16 vCPUs (AMD EPYC).", "Together these used 14 vCPU-minutes.", "Of these, the runs added for a study of the band edges with spin–orbit coupling (methods run: r²SCAN+SOC) used 8.5 vCPU-minutes.", "A calculation may also rest on runs that weren't added for it."]}}